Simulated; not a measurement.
{"formula": "CaMg2Cu3", "space_group": "P6_3/mmc", "property": "plasma frequency and Fermi velocity", "method": {"name": "r²SCAN", "program": "The DFT code and BoltzTraP2 26.3.1", "known_error": "In our tests on 28 metals, its plasma frequencies missed the measured ones by 13% in the median and were mostly too high, most of all in the magnets Fe and FeSn, at 1.7 and 2.6 times the measured."}, "notes": ["BoltzTraP2 interpolated the bands from 220 irreducible k-points. The sums over the Fermi surface are at 300 K, without spin–orbit coupling. The plasma frequency is Drude's, unscreened. All electrons are taken to have one mean free path λ, which isn't calculated. Correlations that make electrons heavier are left out."], "values": {"plasma_frequency_eV": 5.42, "rms_fermi_velocity_1e5_m_per_s": 7.38, "resistivity_times_mean_free_path_1e-16_ohm_m2": 13.0, "lowest_plasma_frequency_eV": 5.25, "highest_plasma_frequency_eV": 5.51, "resistivity_times_mean_free_path_along_best_axis_1e-16_ohm_m2": 12.5, "resistivity_times_mean_free_path_along_worst_axis_1e-16_ohm_m2": 14.0}, "structure": {"cell": {"a": 4.525, "c": 12.158}, "sites": [["Ca", "2b", 0, 0, 0.25], ["Mg", "4f", "1/3", "2/3", 0.0719], ["Cu", "2a", 0, 0, 0], ["Cu", "4f", "1/3", "2/3", 0.642]], "relaxed_in": "r²SCAN", "starting_structure": "a calculated one from the Alexandria database"}, "ground_state": {"method": "r²SCAN", "program": "dft", "energy_above_hull_meV_per_atom": 101, "magnetic_order": "none"}, "notes_on_the_results": {"notes": ["The plasma frequency is 5.51 eV in the ab plane and 5.25 along c, with a root mean square of 5.42. On their own k-mesh, these sums have 0.37 states per eV and atom at the Fermi level.", "The resistivity times λ is 12.5 × 10⁻¹⁶ Ω m² in the ab plane and 14.0 along c, with a harmonic mean of 13.0."]}, "run_times": {"this_property": ["r²SCAN single point with band energies (12 atoms, 324 k-points, bands at 42 k-points): 49 s on 4 vCPUs (Intel Xeon).", "r²SCAN single point with band energies, 4 runs (12 atoms, 324 k-points): from 14 s (bands at 108 k-points) to 22 s (bands at 320 k-points) on 16 vCPUs (Intel Xeon), summing to 70 s.", "BoltzTraP2, band interpolation and Boltzmann transport, 3 runs (12 atoms): from 12 s (8 bands, 108 irreducible k-points) to 13 s (7 bands, 220 irreducible k-points) on 4 vCPUs (AMD EPYC), summing to 38 s.", "Together these used 24 vCPU-minutes."]}}